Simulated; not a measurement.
{"formula": "Ta4FeB", "space_group": "P4/mcc", "property": "plasma frequency and Fermi velocity", "method": {"name": "r²SCAN", "program": "The DFT code and BoltzTraP2 26.3.1", "known_error": "In our tests on 28 metals, its plasma frequencies missed the measured ones by 13% in the median and were mostly too high, most of all in the magnets Fe and FeSn, at 1.7 and 2.6 times the measured."}, "notes": ["BoltzTraP2 interpolated the bands from 1014 irreducible k-points. The sums over the Fermi surface are at 300 K, without spin–orbit coupling. The plasma frequency is Drude's, unscreened. All electrons are taken to have one mean free path λ, which isn't calculated. Correlations that make electrons heavier are left out.", "These are the figures of the magnetic order that is given, and can change much with that order.", "The remaining notes are on the crystal's structure and ground state.", "r²SCAN puts the magnetic metals Cr, Fe and Co too low in energy beside many of their compounds, so one that has been made can seem unstable, most of all where that element is among its competing phases.", "r²SCAN can give a metal moments that are too large, or that the real one lacks, and can choose the wrong order."], "structure": {"cell": {"a": 5.993, "c": 4.913}, "sites": [["Ta", "8m", 0.1744, 0.3491, 0], ["Fe", "2a", 0, 0, 0.25], ["B", "2c", 0.5, 0.5, 0.25]], "relaxed_in": "r²SCAN", "starting_structure": "a guess, made by putting other elements into a structure that a learned potential had relaxed, and scaling its cell"}, "values": {"plasma_frequency_eV": 2.0, "rms_fermi_velocity_1e5_m_per_s": 2.08, "resistivity_times_mean_free_path_1e-16_ohm_m2": 28.5, "lowest_plasma_frequency_eV": 1.62, "highest_plasma_frequency_eV": 2.59, "resistivity_times_mean_free_path_along_best_axis_1e-16_ohm_m2": 18.8, "resistivity_times_mean_free_path_along_worst_axis_1e-16_ohm_m2": 38.5}, "ground_state": {"method": "r²SCAN", "program": "dft", "energy_above_hull_meV_per_atom": 86, "magnetic_order": "antiferromagnetic"}, "notes_on_the_results": {"notes": ["The plasma frequency is 1.62 eV in the ab plane and 2.59 along c, with a root mean square of 2.00. On their own k-mesh, these sums have 0.52 states per eV and atom at the Fermi level.", "The resistivity times λ is 38.5 × 10⁻¹⁶ Ω m² in the ab plane and 18.8 along c, with a harmonic mean of 28.5."]}, "run_times": {"this_property": ["r²SCAN single point with band energies, 12 runs (24 atoms, 250 k-points, spin-polarised): from 29 s (bands at 36 k-points) to 2.6 min (bands at 320 k-points) on 16 vCPUs (AMD EPYC), summing to 19 min.", "BoltzTraP2, band interpolation and Boltzmann transport, 5 runs (24 atoms, 28 bands): from 5 s (165 irreducible k-points) to 16 s (1,014 irreducible k-points) on 4 vCPUs (AMD EPYC), summing to 40 s.", "Together these used 5.1 vCPU-hours."]}}